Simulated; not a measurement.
{"formula": "Cu3Au", "space_group": "Pm-3m", "property": "the elastic constants, and the bulk, shear and Young's moduli", "method": {"name": "small strains, starting from the crystal as relaxed in AM05", "program": "VASP 6.6.1", "run_in": "AM05", "as_run": ["VASP strained the relaxed crystal, in AM05."], "in_general": "The cell is strained slightly along each independent direction, its atoms are relaxed, and the elastic constants are read from the stresses, in the ground state's own method and magnetic order. The moduli are Hill's means for a dense polycrystal at 0 K. They say how a perfect crystal gives at first, and nothing of when it yields or breaks. Our DFT code, VASP or ABINIT gives the forces and stresses, and our own scripts fit the constants to them. Outside our DFT code they also relax the atoms, and they correct VASP's stress for its cutoff.", "caveats": ["It also exists as a random alloy. This is the ordered form, which has the same cubic axes."]}, "notes": ["VASP strained the relaxed crystal, in AM05."], "values": {"bulk_modulus_in_GPa": 169, "shear_modulus_in_GPa": 58, "Young's_modulus_in_GPa": 156}, "structure": {"cell": {"a": 3.711}, "sites": [["Cu", "3c", 0, 0.5, 0.5], ["Au", "1a", 0, 0, 0]], "relaxed_in": "AM05", "starting_structure": "a measured one from the Crystallography Open Database"}, "notes_on_the_results": {"notes": ["Elastic constants in GPa (atoms relaxed under strains of about 2%): C₁₁ = 214, C₁₂ = 147, C₄₄ = 83.9.", "A polycrystal, by Hill's mean: bulk modulus 169 GPa, shear modulus 57.9 GPa, Young's modulus 156 GPa, Poisson's ratio 0.35."]}, "run_times": {"this_calculation": ["The learned potential PET-OMat, finite-difference Hessian to precondition DFT's relaxation, 2 runs (4 atoms): 1 s each on 4 vCPUs (AMD EPYC).", "VASP, AM05 relaxation in a fixed cell for the elastic constants, 2 runs (4 atoms, 20×20×20 k-mesh, 1 step): 4.3 to 4.5 min each on 16 vCPUs (Intel Xeon).", "Together these used 2.4 vCPU-hours."]}}